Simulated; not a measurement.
{"series": "Wet etching of Si(NH₂)₂–NH in the ring Si(NH₂)₂NH(SiH₂NH)₂, with 3 further water molecules", "what_changes": "the etchant", "about": "These values are gathered from the members' own records, and the series may have further members that aren't given here. A pair of members is compared in the methods that have both. The methods disagree on it if two put it in opposite orders, each by more than any stated margin, and it's otherwise too close to tell if one is within that margin. Signs are counted likewise. A percentage is null where the mean size is within the margin. Agreement between methods doesn't show that they're right.", "quantities": [{"quantity": "the free-energy barrier at 25 °C, in kJ/mol, as the largest rise from the separate reactants, their complex or an intermediate", "methods_and_checks": ["Each cluster is a free molecule, whose name gives the bond that breaks after a dash, or as atoms 1 and 2 of its SMILES, and one step's rate isn't a film's etch rate. The functionals' values are def2-TZVPD single points by PySCF 2.15.1, in SMD water unless another continuum is named, on B3LYP-D4's structures, which a learned potential proposed, and with B3LYP-D4's vibrations. Any CCSD(T) is Psi4 1.11's DLPNO, with MP2's correction to the basis limit and ωB97M-V's solvation. The separate reactants are the cluster alone, and the etchant with its waters, each at 1 mol/L but for water, which is pure. Every method's barrier is along the path whose top is the lowest found by ωB97M-V, though it may start from a minimum beside that path, and every method's highest free energy is on that same path, which needn't be the lowest by the other methods. These calculations missed their check against measurements. ωB97M-V's barriers are 13 kJ/mol (17%) off on average for molecules in water, and order 49 of 53 clearly different pairs rightly, but its differences are about as far off as the measured ones are large. Against films' etch rates it's 27 kJ/mol (30%) off for Si, Ge and their compounds, and 44 (54%) too low for metals' oxides. It orders only 24 of 35 clear pairs of films rightly, and wrongly makes nitride faster than silica in dilute HF, and Ge slower than Si in H₂O₂.", {"for": ["OH⁻", "H₃O⁺ (hydrolysis)", "water, helped by H₃PO₄"], "about": "Water's own path also runs in such a bath, so a barrier above water's doesn't mean that this etchant slows the step."}, {"for": ["HF with H₃O⁺"], "about": "The etchant's parts start together, and the cost of bringing them together from a dilute bath is left out."}]}, {"quantity": "the path's highest free energy above the separate reactants at 25 °C, in kJ/mol", "methods_and_checks": ["Each cluster is a free molecule, whose name gives the bond that breaks after a dash, or as atoms 1 and 2 of its SMILES, and one step's rate isn't a film's etch rate. The functionals' values are def2-TZVPD single points by PySCF 2.15.1, in SMD water unless another continuum is named, on B3LYP-D4's structures, which a learned potential proposed, and with B3LYP-D4's vibrations. Any CCSD(T) is Psi4 1.11's DLPNO, with MP2's correction to the basis limit and ωB97M-V's solvation. The separate reactants are the cluster alone, and the etchant with its waters, each at 1 mol/L but for water, which is pure. Every method's barrier is along the path whose top is the lowest found by ωB97M-V, though it may start from a minimum beside that path, and every method's highest free energy is on that same path, which needn't be the lowest by the other methods. These calculations missed their check against measurements. ωB97M-V's barriers are 13 kJ/mol (17%) off on average for molecules in water, and order 49 of 53 clearly different pairs rightly, but its differences are about as far off as the measured ones are large. Against films' etch rates it's 27 kJ/mol (30%) off for Si, Ge and their compounds, and 44 (54%) too low for metals' oxides. It orders only 24 of 35 clear pairs of films rightly, and wrongly makes nitride faster than silica in dilute HF, and Ge slower than Si in H₂O₂.", {"for": ["OH⁻", "H₃O⁺ (hydrolysis)", "water, helped by H₃PO₄"], "about": "Water's own path also runs in such a bath, so a barrier above water's doesn't mean that this etchant slows the step."}, {"for": ["HF with H₃O⁺"], "about": "The etchant's parts start together, and the cost of bringing them together from a dilute bath is left out."}], "members": [{"member": "water", "ωB97M-V": 78.9, "PBE0-D3(BJ)": 73.3, "r²SCAN-D4": 67.1, "LC-ωPBE-D3(BJ)": 75.6, "ωB97M-V in C-PCM": 81.9}, {"member": "OH⁻", "ωB97M-V": 69.3, "PBE0-D3(BJ)": 64.6, "r²SCAN-D4": 57.7, "LC-ωPBE-D3(BJ)": 66.3, "ωB97M-V in C-PCM": 90.4}, {"member": "H₃O⁺ (hydrolysis)", "ωB97M-V": 17.1, "PBE0-D3(BJ)": 8.1, "r²SCAN-D4": 6.7, "LC-ωPBE-D3(BJ)": 9.6, "ωB97M-V in C-PCM": 17.9}, {"member": "HF", "ωB97M-V": 21.4, "PBE0-D3(BJ)": 21.8, "r²SCAN-D4": 18.6, "LC-ωPBE-D3(BJ)": 19.1, "ωB97M-V in C-PCM": 26.4}, {"member": "F⁻", "ωB97M-V": 78.5, "PBE0-D3(BJ)": 78.3, "r²SCAN-D4": 69.7, "LC-ωPBE-D3(BJ)": 83.4, "ωB97M-V in C-PCM": 83.4}, {"member": "HF₂⁻", "ωB97M-V": 56.9, "PBE0-D3(BJ)": 51.4, "r²SCAN-D4": 39.9, "LC-ωPBE-D3(BJ)": 55.0, "ωB97M-V in C-PCM": 61.8}, {"member": "HF with H₃O⁺", "ωB97M-V": -18.2, "PBE0-D3(BJ)": -15.7, "r²SCAN-D4": -17.5, "LC-ωPBE-D3(BJ)": -19.8, "ωB97M-V in C-PCM": -17.3}, {"member": "H₃PO₄", "ωB97M-V": 6.7, "PBE0-D3(BJ)": 3.6, "r²SCAN-D4": 3.0, "LC-ωPBE-D3(BJ)": -1.3, "ωB97M-V in C-PCM": 12.4}, {"member": "water, helped by H₃PO₄", "ωB97M-V": 25.9, "PBE0-D3(BJ)": 20.3, "r²SCAN-D4": 22.9, "LC-ωPBE-D3(BJ)": 17.5, "ωB97M-V in C-PCM": 44.0}], "agreement": {"margin": 4.0, "all methods": {"on_each_member's_sign": {"agree": 8, "disagree": 0, "too_close_to_tell": 1}, "on_each_pair's_order": {"agree": 31, "disagree": 2, "too_close_to_tell": 3}}, "PBE0-D3(BJ) against ωB97M-V": {"on_each_member's_sign": {"agree": 8, "disagree": 0, "too_close_to_tell": 1}, "on_each_pair's_order": {"agree": 34, "disagree": 0, "too_close_to_tell": 2}, "mean_difference": -3.42, "mean_absolute_difference_as_percent_of_the_mean_size": 9.8, "mean_absolute_difference_in_changes_between_members_as_percent_of_their_mean_size": 10.4}, "r²SCAN-D4 against ωB97M-V": {"on_each_member's_sign": {"agree": 8, "disagree": 0, "too_close_to_tell": 1}, "on_each_pair's_order": {"agree": 34, "disagree": 0, "too_close_to_tell": 2}, "mean_difference": -7.6, "mean_absolute_difference_as_percent_of_the_mean_size": 18.7, "mean_absolute_difference_in_changes_between_members_as_percent_of_their_mean_size": 16.4}, "LC-ωPBE-D3(BJ) against ωB97M-V": {"on_each_member's_sign": {"agree": 8, "disagree": 0, "too_close_to_tell": 1}, "on_each_pair's_order": {"agree": 34, "disagree": 0, "too_close_to_tell": 2}, "mean_difference": -3.46, "mean_absolute_difference_as_percent_of_the_mean_size": 11.0, "mean_absolute_difference_in_changes_between_members_as_percent_of_their_mean_size": 11.4}, "ωB97M-V in C-PCM against ωB97M-V": {"on_each_member's_sign": {"agree": 9, "disagree": 0}, "on_each_pair's_order": {"agree": 33, "disagree": 2, "too_close_to_tell": 1}, "mean_difference": 7.16, "mean_absolute_difference_as_percent_of_the_mean_size": 17.3, "mean_absolute_difference_in_changes_between_members_as_percent_of_their_mean_size": 18.6}}}, {"quantity": "the free energy of the whole reaction with the neutral reagent, between separate molecules with no explicit water at 25 °C, in kJ/mol", "methods_and_checks": ["Each cluster is a free molecule, whose name gives the bond that breaks after a dash, or as atoms 1 and 2 of its SMILES, and one step's rate isn't a film's etch rate. The functionals' values are def2-TZVPD single points by PySCF 2.15.1, in SMD water unless another continuum is named, on B3LYP-D4's structures, which a learned potential proposed, and with B3LYP-D4's vibrations. Any CCSD(T) is Psi4 1.11's DLPNO, with MP2's correction to the basis limit and ωB97M-V's solvation. The separate reactants are the cluster alone, and the etchant with its waters, each at 1 mol/L but for water, which is pure.", "Against eight measured equilibria, ωB97M-V's net reactions are 28 kJ/mol (109%) too favourable for the four in which HF replaces a borate's OH, and 6 (47%) off on average for the rest.", {"for": ["HF"], "about": "Against the NBS tables (Wagman et al., J. Phys. Chem. Ref. Data 11, Suppl. 2, 1982), ωB97M-V in SMD hydrates a lone HF 14 kJ/mol (43%) too weakly, and a water 4 kJ/mol (16%) too strongly, which by itself makes the side with HF too high."}], "members": [{"member": "water", "ωB97M-V": -29.6, "PBE0-D3(BJ)": -30.7, "r²SCAN-D4": -36.2, "LC-ωPBE-D3(BJ)": -26.7, "CCSD(T)": -25.9, "ωB97M-V in C-PCM": -31.9}, {"member": "HF", "ωB97M-V": -69.5, "PBE0-D3(BJ)": -67.0, "r²SCAN-D4": -74.3, "LC-ωPBE-D3(BJ)": -65.8, "CCSD(T)": -63.2, "ωB97M-V in C-PCM": -68.6}, {"member": "H₃PO₄", "note": "The form of N[SiH2]N[SiH2]N[Si](N)(N)OP(=O)(O)O that is used has NH₃(Si) and O(P) in place of the named form's NH₂(Si) and OH(P), since none was found that is clearly lower by ωB97M-V.", "ωB97M-V": -63.6, "PBE0-D3(BJ)": -72.6, "r²SCAN-D4": -71.4, "LC-ωPBE-D3(BJ)": -71.4, "CCSD(T)": -59.2, "ωB97M-V in C-PCM": -53.3}], "agreement": {"margin": 4.0, "all methods": {"on_each_member's_sign": {"agree": 3, "disagree": 0}, "on_each_pair's_order": {"agree": 2, "disagree": 1}}, "PBE0-D3(BJ) against ωB97M-V": {"on_each_member's_sign": {"agree": 3, "disagree": 0}, "on_each_pair's_order": {"agree": 2, "disagree": 1}, "mean_difference": -2.53, "mean_absolute_difference_as_percent_of_the_mean_size": 7.7, "mean_absolute_difference_in_changes_between_members_as_percent_of_their_mean_size": 28.8}, "r²SCAN-D4 against ωB97M-V": {"on_each_member's_sign": {"agree": 3, "disagree": 0}, "on_each_pair's_order": {"agree": 2, "disagree": 0, "too_close_to_tell": 1}, "mean_difference": -6.4, "mean_absolute_difference_as_percent_of_the_mean_size": 11.8, "mean_absolute_difference_in_changes_between_members_as_percent_of_their_mean_size": 7.5}, "LC-ωPBE-D3(BJ) against ωB97M-V": {"on_each_member's_sign": {"agree": 3, "disagree": 0}, "on_each_pair's_order": {"agree": 2, "disagree": 1}, "mean_difference": -0.4, "mean_absolute_difference_as_percent_of_the_mean_size": 8.9, "mean_absolute_difference_in_changes_between_members_as_percent_of_their_mean_size": 28.8}, "CCSD(T) against ωB97M-V": {"on_each_member's_sign": {"agree": 3, "disagree": 0}, "on_each_pair's_order": {"agree": 2, "disagree": 0, "too_close_to_tell": 1}, "mean_difference": 4.8, "mean_absolute_difference_as_percent_of_the_mean_size": 8.9, "mean_absolute_difference_in_changes_between_members_as_percent_of_their_mean_size": 6.5}, "ωB97M-V in C-PCM against ωB97M-V": {"on_each_member's_sign": {"agree": 3, "disagree": 0}, "on_each_pair's_order": {"agree": 3, "disagree": 0}, "mean_difference": 2.97, "mean_absolute_difference_as_percent_of_the_mean_size": 8.3, "mean_absolute_difference_in_changes_between_members_as_percent_of_their_mean_size": 31.6}}}]}